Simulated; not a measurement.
{"title": "Surface group's replacement, on hydroxylated MgO(111), with 13.1 bridging OH per nm²: MeSO₃H replaces a surface OH with O₃SMe, releasing H₂O", "sort": "surface group's replacement", "process": "Steps of this sort occur in a surface's treatment before or during atomic layer deposition. These molecules and this surface are one of many combinations that were calculated for comparison, and need not be a working process.", "equation": "OH* + MeSO₃H → O₃SMe* + H₂O", "notation": "A star marks what is bound to the surface.", "surface": "hydroxylated MgO(111), with 13.1 bridging OH per nm²", "molecules": ["MeSO₃H, methanesulfonic acid", "H₂O, water"], "series": [{"series": "on several surfaces: MeSO₃H replaces a surface OH with O₃SMe, releasing H₂O", "what_changes": "the surface", "here": "hydroxylated MgO(111), with 13.1 bridging OH per nm²"}, {"series": "on hydroxylated MgO(111), with 13.1 bridging OH per nm²: HY replaces a surface OH with Y, releasing H₂O", "what_changes": "the molecule HY", "here": "MeSO₃H"}], "method": {"slab": "The slab was cut from the bulk crystal, with 3 layers of Mg, of which the lowest is held. Both its outer planes are of OH. The cell has r²SCAN+rVV10's own lattice constants. For this record DFT relaxed all but the 36 held atoms of the slab's 108 (Mg₃₆H₂₄O₄₈), in a periodic cell of 10.28 by 10.28 Å at 120° (0.91 nm²) that is 25 Å high.", "dft": "Plane-wave PAW DFT in our DFT code, with a cutoff of 540 eV (around which the plane waves fade out), the Γ point alone, Gaussian smearing of 0.01 eV and a dipole correction. Each gas is one molecule in a box, at the same cutoff. Structures were converged on r²SCAN+rVV10's own forces, to 0.03 eV/Å unless a doubt says otherwise, by our optimiser, in which a learned potential only chooses the next point. Each energy is then a single point with a search for lower electronic states, magnetic ones included. The values in HSE06-D3(BJ), rev-vdW-DF2, RPBE and ωB97M-V are such single points on r²SCAN+rVV10's structures, and not those methods' own minima or saddles. RPBE has no dispersion term, so can put a state that dispersion binds, as it does a large adsorbed molecule, far too high.", "search": "Paths were searched with the potential PET-MAD (PET-MAD-S 1.6, learned from r²SCAN without spin), with D3(BJ) added. From 6 choices of reacting atoms it relaxed 160 poses with the bonds half made, tried to climb from 32 of them to saddles, and drove the bonds from 20 other starts, and found 16 paths, repeats included. The choices were of these sorts: in place of an OH bonded to three Mg, with the molecule's hydrogen going straight to the OH; in place of an OH bonded to three Mg, with the acid's other oxygen binding. A second learned potential made 95 further searches for saddles and relaxed 200 poses of the adsorbed gas. 2 of the lowest paths were then tried in DFT. The record gives one that runs downhill from the gas if there is one, and otherwise the lowest, preferring those without side reactions. Each saddle has a negative curvature in DFT, and was followed down on both sides. A lower path, or another reaction altogether, may exist. Any barrier between the gas and the path's start wasn't searched for in DFT.", "zero_point_terms": "They are harmonic, from the vibrations of 8 atoms at and around the reacting bonds, with all the others held. Each is for r²SCAN+rVV10's own states, and needn't suit a method whose value is between others. None is given for a value whose free molecule isn't wholly among those atoms.", "warnings": "The optimiser's points go through the program's interface for dynamics, which can warn of a trajectory's energy whenever the search jumps to an unrelated structure. A real change of electronic state at a given structure shows against its single point, and is then listed as a doubt."}, "known_errors": ["This sort of step hasn't been checked against measurements. Where 17 of our saddles' energies from the gas were set against experiments, mostly for small molecules on silicon and metals, r²SCAN+rVV10 was off by 0.38 eV on average (70% of their mean size), and too low in 16. On the same structures the error was 0.30 eV (55%) in rev-vdW-DF2, 0.28 eV (51%) in RPBE.", "In 97 random steps of this kind, searched with one potential, a second search with twice the tries found a path more than 0.1 eV lower, or one with no barrier, in 16, where barriers averaged 0.9 eV. Three slower ones hadn't ended, and neither search can find a mechanism that wasn't among its routes.", "On our structures, mostly of non-metals, VASP's single points repeated 133 of r²SCAN+rVV10's barriers to 0.008 eV on average (1% of their mean size), and 159 reaction energies to 0.012 eV (1%). A finer k-mesh moved such values by under 0.01 eV on average (under 1%), and by 0.17 eV at most.", "Energies are electronic ones, extrapolated to no smearing, with no zero-point, thermal or entropy terms and no spin–orbit coupling. They hold for this slab and coverage, and the slab's size wasn't varied for this case."], "doubts": ["Some of these results are doubtful; see the notes after them."], "reacting_bonds": {"site_and_mechanism": "in place of an OH bonded to three Mg, with the acid's other oxygen binding", "bonds_to_form": ["H117–O91", "Mg77–O111"], "bonds_to_break": ["O113–H117"], "bonds_free_to_break_or_stay": ["Mg77–O91", "Mg79–O91", "Mg80–O91"]}, "outcome": "One saddle was found on the path.", "values": [{"quantity": "barrier, for a later part of the step", "definition": "The energy of the saddle less that of the path's start.", "eV": {"r²SCAN+rVV10": 0.99, "HSE06-D3(BJ)": 0.88, "rev-vdW-DF2": 0.79, "RPBE": 0.44, "ωB97M-V": 0.98}, "agreement": "The slab's 4 methods with dispersion span 0.20 eV, or 20% of r²SCAN+rVV10's value.", "zero_point_term_to_add_eV": {"r²SCAN+rVV10": -0.01}}, {"quantity": "saddle's energy from the gas, for a later part of the step", "definition": "The energy of the saddle less that of the reactants apart. It's negative where the saddle lies below the gas's level.", "eV": {"r²SCAN+rVV10": -0.66, "HSE06-D3(BJ)": -0.92, "rev-vdW-DF2": -0.74, "RPBE": -0.43, "ωB97M-V": -0.64}, "agreement": "The slab's 4 methods with dispersion agree on the sign, and span 0.28 eV, or 42% of r²SCAN+rVV10's value. RPBE, without dispersion, has the same sign as r²SCAN+rVV10."}, {"quantity": "reverse barrier, for a part of the step", "definition": "The energy of the saddle less that of intermediate 1. In HSE06-D3(BJ), rev-vdW-DF2, RPBE and ωB97M-V, another of the path's saddles or minima gives a larger value, which is the one given.", "eV": {"r²SCAN+rVV10": 1.07, "HSE06-D3(BJ)": 1.02, "rev-vdW-DF2": 0.84, "RPBE": 0.23, "ωB97M-V": 1.14}, "agreement": "The slab's 4 methods with dispersion span 0.30 eV, or 28% of r²SCAN+rVV10's value.", "zero_point_term_to_add_eV": {"r²SCAN+rVV10": -0.01}}, {"quantity": "reaction energy", "definition": "The energy of the products apart less that of the reactants apart. It's negative where the step releases energy. The surface after was relaxed from this path's end, and may not be in its lowest form.", "eV": {"r²SCAN+rVV10": -1.16, "HSE06-D3(BJ)": -1.4, "rev-vdW-DF2": -1.08, "RPBE": -0.45, "ωB97M-V": -1.25}, "agreement": "The slab's 4 methods with dispersion agree on the sign, and span 0.32 eV, or 28% of r²SCAN+rVV10's value. RPBE, without dispersion, has the same sign as r²SCAN+rVV10."}, {"quantity": "reaction energy before anything leaves", "definition": "The energy of the path's end less that of the reactants apart.", "eV": {"r²SCAN+rVV10": -1.73, "HSE06-D3(BJ)": -1.94, "rev-vdW-DF2": -1.58, "RPBE": -0.66, "ωB97M-V": -1.78}, "agreement": "The slab's 4 methods with dispersion agree on the sign, and span 0.36 eV, or 21% of r²SCAN+rVV10's value. RPBE, without dispersion, has the same sign as r²SCAN+rVV10."}, {"quantity": "desorption energy of what leaves", "definition": "The energy of the products apart less that of the path's end. It includes the surface's relaxation afterwards, and no barrier to it was searched for.", "eV": {"r²SCAN+rVV10": 0.57, "HSE06-D3(BJ)": 0.54, "rev-vdW-DF2": 0.51, "RPBE": 0.21, "ωB97M-V": 0.53}, "agreement": "The slab's 4 methods with dispersion agree on the sign, and span 0.06 eV, or 11% of r²SCAN+rVV10's value. RPBE, without dispersion, has the same sign as r²SCAN+rVV10.", "zero_point_term_to_add_eV": {"r²SCAN+rVV10": -0.09}}], "notes": ["Where two minima follow each other on the path, the saddle between them wasn't located. They can differ in conformation or in bonding.", "A separate search over sites and conformers found no product of this equation alone that lies more than 0.05 eV below this path's.", "The first search's path had its top at -0.66 eV from the reactants apart in r²SCAN+rVV10, and a saddle at which none of the step's bonds was clearly changing. So the search was repeated from another seed. That gave a path whose saddles and end reach -0.66 eV, and whose last energy, with any further reactions, is -1.16 eV. It was less sound or not clearly better, so this record gives the first. The first's last energy is -1.16 eV.", "No rate is given, since the barrier or the vibrations that were calculated don't support one."], "states": {"about": "All of these are r²SCAN+rVV10's, unless a key names another method. An atom's number is its place in the cell, and a bonded neighbour is any atom within about 1.3 times the sum of the covalent radii, which at a saddle can be a mere contact. Energies count from the surface before the step, with any arriving gas far away. An imaginary wavenumber is from DFT's curvature along a direction that the optimiser's model gave, so its size is a lower limit. Stiff vibrations are the harmonic ones above 1300 cm⁻¹, of the atoms around the reacting bonds alone. A slab's gap and edges are those of the whole thin slab at its k-points, surface states and underside included, so they aren't the material's own. Where a molecule has no bound empty level, its LUMO is a state of its box. The dipole is the whole cell's, and is positive where its positive end is on top.", "in_order": [{"state": "the surface before the step", "is": "a minimum", "lengths_Å": {"Mg77–O91": 2.02, "Mg79–O91": 2.02, "Mg80–O91": 2.02}, "stiff_vibrations_per_cm": [3932], "bonded_neighbours_Å": {"Mg77": "O88 2.02, O89 2.02, O91 2.02, O67 2.10, O68 2.10, O65 2.10", "Mg79": "O91 2.02, O90 2.02, O94 2.02, O71 2.10, O70 2.10, O67 2.10", "Mg80": "O91 2.02, O92 2.02, O95 2.02, O63 2.10, O71 2.10, O68 2.10", "O91": "H103 0.95, Mg80 2.02, Mg79 2.02, Mg77 2.02"}, "bader_charges_e": {"Mg77": 1.75, "Mg79": 1.75, "Mg80": 1.75, "O91": -1.43}, "gap_eV": {"r²SCAN+rVV10": 3.25, "HSE06-D3(BJ)": 3.86}, "band_edges_from_the_vacuum_eV": {"r²SCAN+rVV10": {"highest_filled": -3.82, "lowest_empty": -0.57}, "HSE06-D3(BJ)": {"highest_filled": -4.51, "lowest_empty": -0.66}}, "dipole_e_Å": 0.0}, {"state": "the arriving gas", "is": "a molecule of CH₄SO₃", "lengths_Å": {"O113–H117": 0.97}, "stiff_vibrations_per_cm": [3768], "bonded_neighbours_Å": {"O111": "S110 1.42", "O113": "H117 0.97, S110 1.61", "H117": "O113 0.97"}, "bader_charges_e": {"O111": -1.37, "O113": -1.24, "H117": 0.62}, "homo_lumo_gap_eV": {"r²SCAN+rVV10": 7.47, "HSE06-D3(BJ)": 8.05}}, {"state": "the path's start", "is": "a minimum", "energy_eV": -1.65, "lengths_Å": {"H117–O91": 1.01, "Mg77–O111": 3.85, "O113–H117": 1.58, "Mg77–O91": 2.2, "Mg79–O91": 2.16, "Mg80–O91": 2.33}, "stiff_vibrations_per_cm": [1682, 2845, 3517], "bonded_neighbours_Å": {"Mg77": "O89 1.98, O88 2.01, O65 2.03, O68 2.06, O67 2.09, O91 2.20", "Mg79": "O94 1.99, O90 2.01, O70 2.04, O71 2.06, O67 2.09, O91 2.16", "Mg80": "O92 1.99, O95 2.00, O63 2.03, O71 2.06, O68 2.06, O91 2.33", "O91": "H103 0.98, H117 1.01, Mg79 2.16, Mg77 2.20, Mg80 2.33", "O111": "S110 1.46", "O113": "S110 1.49", "H117": "O91 1.01"}, "bader_charges_e": {"Mg77": 1.75, "Mg79": 1.75, "Mg80": 1.75, "O91": -1.39, "O111": -1.43, "O113": -1.42, "H117": 0.66, "sum over the atoms from the gas": -0.2}, "gap_eV": {"r²SCAN+rVV10": 3.27, "HSE06-D3(BJ)": 3.87}, "dipole_e_Å": -0.71}, {"state": "the saddle", "is": "a saddle", "energy_eV": -0.66, "lengths_Å": {"H117–O91": 0.97, "Mg77–O111": 3.86, "O113–H117": 2.04, "Mg77–O91": 4.45, "Mg79–O91": 3.47, "Mg80–O91": 4.23}, "angles_deg": {"O113–H117–O91": 140, "Mg77–O91–H117": 86, "Mg79–O91–H117": 107, "Mg80–O91–H117": 60, "O91–Mg77–O111": 38}, "imaginary_wavenumber_per_cm": 32, "stiff_vibrations_per_cm": [1705, 3580, 3704], "bonded_neighbours_Å": {"Mg77": "O89 1.95, O88 1.98, O65 1.99, O67 2.07, O68 2.07", "Mg79": "O94 1.97, O90 1.98, O70 1.98, O67 2.05, O71 2.06", "Mg80": "O92 1.97, O95 1.98, O63 1.98, O71 2.06, O68 2.06", "O91": "H117 0.97, H103 0.97", "O111": "S110 1.47", "O113": "S110 1.47", "H117": "O91 0.97"}, "bader_charges_e": {"Mg77": 1.74, "Mg79": 1.73, "Mg80": 1.73, "O91": -1.23, "O111": -1.43, "O113": -1.43, "H117": 0.6}, "gap_eV": {"r²SCAN+rVV10": 3.25, "HSE06-D3(BJ)": 3.86}, "dipole_e_Å": -1.03}, {"state": "intermediate 1", "is": "a minimum", "energy_eV": -1.73, "lengths_Å": {"H117–O91": 0.97, "Mg77–O111": 2.23, "O113–H117": 2.15, "Mg77–O91": 5.76, "Mg79–O91": 3.87, "Mg80–O91": 5.84}, "stiff_vibrations_per_cm": [1670, 3600, 3774], "bonded_neighbours_Å": {"Mg77": "O88 1.99, O89 1.99, O65 2.07, O67 2.09, O68 2.09, O111 2.23", "Mg79": "O90 1.99, O94 2.00, O70 2.07, O67 2.07, O71 2.09, O111 2.26", "Mg80": "O92 1.99, O95 2.00, O63 2.05, O68 2.08, O71 2.08, O111 2.26", "O91": "H117 0.97, H103 0.97", "O111": "S110 1.51, Mg77 2.23, Mg80 2.26, Mg79 2.26", "O113": "S110 1.46", "H117": "O91 0.97"}, "bader_charges_e": {"Mg77": 1.75, "Mg79": 1.75, "Mg80": 1.75, "O91": -1.21, "O111": -1.51, "O113": -1.42, "H117": 0.59}, "gap_eV": {"r²SCAN+rVV10": 3.27, "HSE06-D3(BJ)": 3.88}, "dipole_e_Å": -0.8, "other_bonds_since_the_reactants": "Mg79–O111 and Mg80–O111 formed"}, {"state": "the path's end", "is": "a minimum", "energy_eV": -1.73, "lengths_Å": {"H117–O91": 0.96, "Mg77–O111": 2.27, "O113–H117": 3.22, "Mg77–O91": 6.21, "Mg79–O91": 4.65, "Mg80–O91": 5.02}, "stiff_vibrations_per_cm": [1656, 3504, 3866], "bonded_neighbours_Å": {"Mg77": "O89 1.98, O88 2.00, O65 2.06, O67 2.07, O68 2.08, O111 2.27", "Mg79": "O94 1.98, O90 1.99, O70 2.07, O71 2.09, O67 2.09, O111 2.25", "Mg80": "O95 1.99, O92 2.00, O63 2.05, O68 2.07, O71 2.08, O111 2.26", "O91": "H117 0.96, H103 0.98", "O111": "S110 1.50, Mg79 2.25, Mg80 2.26, Mg77 2.27", "O113": "S110 1.46", "H117": "O91 0.96"}, "bader_charges_e": {"Mg77": 1.75, "Mg79": 1.75, "Mg80": 1.75, "O91": -1.2, "O111": -1.51, "O113": -1.42, "H117": 0.57}, "gap_eV": {"r²SCAN+rVV10": 3.27, "HSE06-D3(BJ)": 3.87}, "dipole_e_Å": -0.46, "other_bonds_since_the_reactants": "Mg79–O111 and Mg80–O111 formed"}, {"state": "the surface after the step", "is": "a minimum", "lengths_Å": {"Mg77–O111": 2.23}, "bonded_neighbours_Å": {"Mg77": "O89 1.99, O88 2.00, O65 2.06, O67 2.07, O68 2.08, O111 2.23", "Mg79": "O90 1.99, O94 1.99, O70 2.08, O71 2.08, O67 2.09, O111 2.22", "Mg80": "O95 1.99, O92 2.00, O63 2.06, O68 2.07, O71 2.08, O111 2.26", "O111": "S110 1.51, Mg79 2.22, Mg77 2.23, Mg80 2.26", "O113": "S110 1.45"}, "bader_charges_e": {"Mg77": 1.75, "Mg79": 1.75, "Mg80": 1.75, "O111": -1.51, "O113": -1.41}, "gap_eV": {"r²SCAN+rVV10": 3.27, "HSE06-D3(BJ)": 3.87}, "band_edges_from_the_vacuum_eV": {"r²SCAN+rVV10": {"highest_filled": -5.12, "lowest_empty": -1.85}, "HSE06-D3(BJ)": {"highest_filled": -5.85, "lowest_empty": -1.97}}, "dipole_e_Å": -0.66, "other_bonds_since_the_reactants": "Mg79–O111 and Mg80–O111 formed"}, {"state": "the leaving gas", "is": "a molecule of H₂O", "lengths_Å": {"H117–O91": 0.96}, "stiff_vibrations_per_cm": [1642, 3810, 3913], "bonded_neighbours_Å": {"O91": "H103 0.96, H117 0.96", "H117": "O91 0.96"}, "bader_charges_e": {"O91": -1.13, "H117": 0.57}, "homo_lumo_gap_eV": {"r²SCAN+rVV10": 7.22, "HSE06-D3(BJ)": 7.97}}]}, "structures": {"about": "Positions in Å of the reacting groups and the atoms that hold them, with the vacuum along +z. The slab is periodic in its plane, so two bonded atoms may be printed a cell apart. The minima and saddles are r²SCAN+rVV10's.", "the path's start": "O63 5.14 8.90 11.65; O65 -0.01 5.93 11.63; O67 2.58 4.46 11.69; O68 2.58 7.39 11.66; O70 5.14 2.96 11.65; O71 5.12 5.93 11.67; Mg77 1.65 5.96 12.81; Mg79 4.33 4.41 12.83; Mg80 4.29 7.45 12.79; O88 0.90 4.48 13.94; O89 0.86 7.41 13.91; O90 3.42 3.01 13.95; O91 3.37 5.81 14.17; O92 3.42 8.83 13.92; O94 5.99 4.45 13.93; O95 5.93 7.38 13.93; H103 2.87 5.08 14.58; C109 2.49 6.58 18.73; S110 2.18 6.61 16.99; O111 1.93 5.22 16.58; O112 1.04 7.50 16.78; O113 3.43 7.13 16.38; H114 3.34 5.93 18.92; H115 1.60 6.21 19.23; H116 2.71 7.60 19.05; H117 3.52 6.41 14.98", "the saddle": "O63 5.15 8.92 11.63; O65 -0.03 5.93 11.61; O67 2.59 4.48 11.69; O68 2.59 7.38 11.67; O70 5.15 2.94 11.62; O71 5.10 5.94 11.69; Mg77 1.59 5.94 12.77; Mg79 4.34 4.35 12.76; Mg80 4.33 7.51 12.76; O88 0.92 4.50 13.95; O89 0.89 7.38 13.87; O90 3.45 3.02 13.92; O91 4.30 5.00 16.17; O92 3.43 8.81 13.93; O94 5.93 4.46 13.92; O95 5.92 7.39 13.93; H103 3.34 4.93 16.33; C109 1.91 7.18 18.75; S110 1.90 7.13 16.98; O111 1.66 5.72 16.62; O112 0.81 8.01 16.55; O113 3.22 7.61 16.55; H114 2.71 6.54 19.11; H115 0.95 6.83 19.11; H116 2.08 8.21 19.06; H117 4.39 5.96 16.28", "the path's end": "O63 5.14 8.91 11.64; O65 -0.01 5.93 11.64; O67 2.58 4.47 11.72; O68 2.59 7.39 11.68; O70 5.14 2.96 11.65; O71 5.11 5.92 11.69; Mg77 1.66 5.94 12.84; Mg79 4.32 4.41 12.89; Mg80 4.31 7.46 12.83; O88 0.87 4.47 13.95; O89 0.86 7.42 13.90; O90 3.43 2.96 13.91; O91 6.99 5.42 16.55; O92 3.43 8.87 13.93; O94 5.99 4.45 13.95; O95 5.99 7.42 13.89; H103 6.18 5.97 16.51; C109 3.47 4.53 16.48; S110 3.41 6.14 15.76; O111 3.43 5.95 14.27; O112 2.18 6.74 16.23; O113 4.61 6.82 16.24; H114 4.39 4.03 16.17; H115 2.59 3.97 16.16; H116 3.46 4.68 17.56; H117 7.14 5.27 17.49"}, "notes_on_the_results": {"doubts": ["At the path's start O113–H117 parted already. No saddle was located for that, and one may lie higher.", "Another proposed path, which might be lower, came to nothing in DFT. The path has a hump, at which no saddle was found.", "At the saddle none of the step's own bonds is clearly forming or breaking: each is either well beyond a bond's length or little changed by the unstable mode, in which O91 moves most. So it's either a very loose saddle or that of another motion on the way, such as a group's turning. Values that rest on it are this path's, and a better path may lie lower."]}, "run_times": ["search for the step's paths with the learned potential PET-MAD and D3(BJ), 2 runs (117 atoms): 1,941 to 3,074 s each on 16 vCPUs (AMD EPYC, Intel Xeon).", "first guesses at the step's saddles with the learned potential PET-MAD and D3(BJ), 2 runs (117 atoms): 259 to 319 s each on 16 vCPUs (AMD EPYC, Intel Xeon).", "searches for saddles and their ends with a learned potential, and not DFT, 4 runs (117 atoms): 16 to 111 s each on one shared H100.", "relaxations with a learned potential, and not DFT, 3 runs (114 to 117 atoms): 24 to 60 s each on one shared H100.", "r²SCAN+rVV10 relaxation in our DFT code, with the learned potential PET-MAD choosing the steps, 7 runs (108 to 114 atoms): 24 to 101 s each on 16 vCPUs (AMD EPYC, Intel Xeon).", "r²SCAN+rVV10 single point in our DFT code, with a search for lower electronic states, 15 runs (108 to 117 atoms): 27 to 193 s each on 16 vCPUs (AMD EPYC, Intel Xeon).", "r²SCAN+rVV10 relaxation of a molecule in our DFT code, with the learned potential PET-MAD choosing the steps, 3 runs (3 to 9 atoms): 20 to 48 s each on 8 vCPUs (AMD EPYC, Intel Xeon).", "r²SCAN+rVV10 single point of a molecule in our DFT code, with a search for lower electronic states, 3 runs (3 to 9 atoms): 23 to 35 s each on 8 vCPUs (AMD EPYC, AMD EPYC 9755, Intel Xeon).", "r²SCAN+rVV10 search for saddles and their ends in our DFT code, with the learned potential PET-MAD choosing the steps, 2 runs (117 atoms): 2,499 to 3,279 s each on 16 vCPUs (AMD EPYC).", "search for the lowest product with the learned potential PET-MAD and D3(BJ) (117 atoms): 167 s on 16 vCPUs (AMD EPYC).", "checks of the proposed structures with the learned potential PET-MAD and D3(BJ) (117 atoms): 21 s on 8 vCPUs (AMD EPYC).", "rev-vdW-DF2 single point of a molecule in our DFT code, with a search for lower electronic states, 3 runs (3 to 9 atoms): 15 to 20 s each on 8 vCPUs (AMD EPYC, AMD EPYC 9755, Intel Xeon).", "RPBE single point of a molecule in our DFT code, with a search for lower electronic states, 3 runs (3 to 9 atoms): 8 to 11 s each on 8 vCPUs (AMD EPYC, AMD EPYC 9755, Intel Xeon).", "HSE06-D3(BJ) single point of a molecule in our DFT code, with a search for lower electronic states, 3 runs (3 to 9 atoms): 20 to 21 s each on 8 vCPUs (AMD EPYC, AMD EPYC 9755).", "ωB97M-V single point of a molecule in our DFT code, with a search for lower electronic states, 3 runs (3 to 9 atoms): 36 to 81 s each on 8 vCPUs (AMD EPYC, AMD EPYC 9755).", "rev-vdW-DF2 single point in our DFT code, with a search for lower electronic states (108 atoms): 37 s on 16 vCPUs (AMD EPYC).", "RPBE single point in our DFT code, with a search for lower electronic states (108 atoms): 21 s on 16 vCPUs (AMD EPYC).", "HSE06-D3(BJ) single point in our DFT code, with a search for lower electronic states (108 atoms): 14 s on one H200.", "ωB97M-V single point in our DFT code, with a search for lower electronic states (108 atoms): 22 s on one H200.", "rev-vdW-DF2 single points on 5 structures in our DFT code, with a search for lower electronic states, 2 runs (117 atoms): 176 to 211 s each on 16 vCPUs (AMD EPYC).", "RPBE single points on 5 structures in our DFT code, with a search for lower electronic states, 2 runs (117 atoms): 87 to 107 s each on 16 vCPUs (AMD EPYC).", "HSE06-D3(BJ) single points on 5 structures in our DFT code, with a search for lower electronic states (117 atoms): 52 s on one H200.", "ωB97M-V single points on 5 structures in our DFT code, with a search for lower electronic states (117 atoms): 81 s on one H200.", "r²SCAN+rVV10 force constants by finite differences in our DFT code, 11 runs (108 to 117 atoms): 142 to 738 s each on 16 vCPUs (AMD EPYC, AMD EPYC 9755, Intel Xeon).", "r²SCAN+rVV10 force constants by finite differences in our DFT code, 3 runs (3 to 9 atoms): 53 to 90 s each on 8 vCPUs (AMD EPYC, AMD EPYC 9755, Intel Xeon).", "HSE06-D3(BJ) single points on 5 structures in our DFT code, with a search for lower electronic states (117 atoms): 897 s on 16 vCPUs (AMD EPYC).", "ωB97M-V single points on 5 structures in our DFT code, with a search for lower electronic states (117 atoms): 3,524 s on 16 vCPUs (Intel Xeon)."]}